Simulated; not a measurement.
{"defect": "La in place of Zr", "place": "8.9 Å from the electrode's outer plane at interface 1, in the amorphous ZrO₂", "stack": "amorphous ZrO₂ between TiN(001) electrodes with 5.2 more O per nm²", "series": ["La in place of the oxide's cation, in a stack of amorphous ZrO₂ between TiN(001) electrodes with 5.2 more O per nm², by its depth", "Impurities in place of the oxide's cation in the middle of the oxide, in a stack of amorphous ZrO₂ between TiN(001) electrodes with 5.2 more O per nm², by the element", "La in place of the oxide's cation in the middle of the oxide, for amorphous ZrO₂ between electrodes, by the electrode"], "model": "The clean cell has 298 atoms and an area of 116 Å², with sides of 10.8 and 10.8 Å. It repeats the electrode and the oxide with no vacuum, so it's a shorted capacitor with two interfaces, whose outer planes of metal are 19.7 Å apart. The electrode is 5 atomic planes of rock-salt TiN(001). It has r²SCAN's lattice. The oxide has 6 O atoms beyond its formula for each interface. So thin a glass lies partly in layers along the electrodes. The learned potential PET-MAD melted the oxide and cooled it over 19 ps to its bulk's density, with springs that kept the electrode whole and the layers from mixing. r²SCAN took the lowest of 3 such stacks, tried 28 local disturbances on it (none of the last round lowered it by over 0.06 eV), and relaxed its atoms and period. It is one model, and a real interface has many structures. A barrier comes from a straight line through the oxide's inner potentials, extended towards the metal, though in a glass they can bend. ", "method": "Plane-wave PAW DFT, with waves that fade out about a cutoff of 510 eV and end at 561, a shifted 2×2×1 k-mesh and 0.2 eV of Gaussian smearing, extrapolated to none. The meta-GGA r²SCAN and the screened hybrid HSE06 each relaxed all the atoms, and the meta-GGA LAK is a single point on r²SCAN's structures. Each functional's last run had a search for lower electronic states, and a free spin unless a note says otherwise. A hybrid gives the oxide the widest gap of these, and is the least suited to the metal. The learned potential PET-MAD relaxed 11 starts at this site. r²SCAN relaxed 3 of the resulting forms, and then the lowest with its ions moved as for a higher and a lower charge. HSE06 began from r²SCAN's lowest, from any near rival of another charge, and with those moves if a level lay near the Fermi level. Before r²SCAN's lowest form was chosen, another learned potential relaxed 64 distortions of the best so far, which gave no new form to try. The lattice is the clean stack's. Every formation energy includes r²SCAN's step to a 4×4×1 mesh, which is −0.07 eV. The oxide's band edges are its bulk's in the same functional, lined up by the potential at its inner atoms. A glass's lie in the tails of its bands. The cell is neutral, so any charge on the defect comes from the electrodes, whose Fermi level sets it. Every value is for this cell's 8.6 × 10¹³ defects per cm², with no correction to a lone defect. Inside the oxide that density favours smaller charges, lowers a positive defect's levels and raises a negative one's. No value has vibrations or temperature.", "known_errors": "Against 10 measured barriers for electrons, in stacks with stoichiometric interfaces, HSE06 was 1.34 eV off on average (42% of their size), mostly too low. That failed our check, as it did no better between like cases than predicting no change. Against 8 measured barriers for electrons, in stacks with oxidised interfaces, HSE06 was 0.80 eV off on average (25% of their size), mostly too low. That failed our check, as it did no better between like cases than predicting no change. A defect's shift of the barrier had the measured sign in 9 of 9 cases in HSE06, as a median over sites, though 7 of those medians were under 0.1 eV. No formation energy or size of a shift was checked. Where this model's barriers differ from a real gate's, a defect inside the oxide can take another charge there, and its energy differs by about its charge times that. In r²SCAN, doubling the cell's area (at one k-point) lowered the formation energies of charged defects inside the oxide by 0.07 to 0.21 eV in HfO₂ (four cases, averaging 3.5% of their mean size) and by 0.4 to 0.5 eV in SiO₂ (three, 23%). It moved two in amorphous Al₂O₃ by −0.1 and +0.7 eV, the second of which had rebuilt the small cell's glass, and two at an interface by up to 0.06 eV. A harder search, from other random starts, agreed within 0.02 eV in 22 of 23 sampled cases, and lowered one O vacancy in a glass by 1.4 eV (23%). Both used only PET-MAD. Further starts from another learned potential lowered 5 of 50 cases by over 0.1 eV, by a median of 0.4 eV (19%) and up to 4.8, and the method says whether this case had those. No search annealed, so a lower form can still be missed, above all in a glass.", "notes": ["In HSE06 and r²SCAN the bonding also changed over 5 Å from the defect (10 bonds), which is particular to this model, and the bands' shifts include that dipole. Atoms there moved by up to 1.1 Å, so in another cell the energy could differ by half an eV or more."], "conventions": "A formation energy exchanges atoms with double hcp La and hcp Zr. A solid element has its r²SCAN structure and no spin, and a hybrid's energy for a metal is a doubtful zero. Edges and peaks count from the Fermi level, and the near atoms' places from the defect, with z rising through the oxide from interface 1 to 2. The barrier runs from the Fermi level to the oxide's conduction edge, and HSE06's is for its own relaxed stack. The bands' shift fades towards a far electrode because the two are shorted. A peak is one in the density of Kohn–Sham states on the oxide's atoms near the defect, between −5 and +2.8 eV, and isn't a charge transition level. An orbital of both spins that lay wholly on those atoms would count as two states. The defect's charge state counts from the clean site, and is inferred from the count of electrons, the spin and the electrode's gain of Bader electrons, where those agree. Other charge states are given if they were found within 0.7 eV in r²SCAN, or 0.35 in HSE06. The electrode's gain is a tenth to four fifths of the charge, since the oxide's polarisation offsets part of it, and its outer layer can take part.", "the_site_in_the_clean_stack_in_r²SCAN": [{"atom": "Zr135", "bonds_angstrom": ["O 2.04", "O 2.07", "O 2.07", "O 2.12", "O 2.19", "O 2.22"], "bader_charge": 2.67}], "formation_energy_eV": {"HSE06": 0.43, "LAK": 0.66, "r²SCAN": 0.49}, "inferred_charge_state": {"HSE06": "−1", "LAK": "−1", "r²SCAN": "−1"}, "electron_barrier_of_the_clean_interface_eV": {"HSE06": 2.0, "LAK": 1.77, "r²SCAN": 1.78}, "agreement_of_the_functionals": {"formation_energy": "the same sign in all, with a spread of 0.23 eV, or 44% of its mean size"}, "relaxed_structure": {"HSE06": {"bonds_angstrom": {"La299": {"O149": 2.28, "O232": 2.3, "O158": 2.39, "O161": 2.44, "O179": 2.45, "O182": 2.51, "O282": 2.83}}, "new_bonds_between_host_atoms_angstrom": {"Zr133–O161": 2.23, "Zr150–O268": 2.33, "O151–Zr275": 2.27, "Zr162–O200": 2.64, "O182–Zr220": 2.1, "Zr218–O280": 2.17}, "broken_bonds_angstrom": {"Zr133–O245": 2.89, "Zr150–O252": 2.89, "O262–Zr275": 3.02}, "largest_move_of_a_host_atom_angstrom": {"within 5 Å": 0.78, "beyond": 0.89}, "near_atoms_angstrom": {"La299": [0.0, 0.0, 0.0], "O149": [0.82, -1.86, 1.04], "O232": [1.53, 1.41, -0.98], "O158": [-2.14, -0.63, 0.86], "O161": [-1.52, 0.25, -1.89], "O179": [1.28, 1.32, 1.62], "O182": [0.6, -1.66, -1.78], "O282": [-1.45, 2.22, 0.99], "Zr247": [-3.19, -0.4, -0.88], "O169": [0.68, 0.33, -3.26], "O194": [-2.13, -2.29, -1.39], "Zr220": [-1.07, -1.45, -3.03], "Zr156": [2.41, -2.68, 0.08], "O222": [3.28, -0.92, 1.23], "Zr256": [2.46, 2.66, 0.32], "Zr208": [0.86, 2.35, -2.64], "Zr212": [-0.21, 2.62, 2.53]}}, "r²SCAN": {"bonds_angstrom": {"La299": {"O149": 2.27, "O232": 2.31, "O158": 2.39, "O161": 2.44, "O179": 2.44, "O182": 2.53, "O282": 2.78}}, "new_bonds_between_host_atoms_angstrom": {"Ti21–O276": 2.2, "Zr133–O161": 2.23, "Zr150–O268": 2.34, "O151–Zr275": 2.28, "Zr162–O200": 2.6, "O182–Zr220": 2.14, "Zr218–O280": 2.19, "Zr231–O279": 2.6, "O234–Zr275": 2.34}, "broken_bonds_angstrom": {"Zr133–O245": 2.85, "Zr162–O198": 3.26, "O209–Zr231": 3.51, "O262–Zr275": 2.95}, "largest_move_of_a_host_atom_angstrom": {"within 5 Å": 0.74, "beyond": 1.1}}}, "other_minima_without_the_electronic_search": {"r²SCAN": [{"eV_higher": 3.86, "bonded_to": "nine O"}]}, "electrons": {"HSE06": {"oxide_edges_nearest_the_defect_in_the_clean_stack_eV": {"valence": -3.12, "conduction": 1.94}, "those_edges_as_the_layer_of_defects_shifts_them_eV": {"valence": -2.98, "conduction": 2.08}, "peaks_that_it_adds_in_that_gap": [{"eV": -2.78, "state": "filled", "states_on_the_near_atoms": 1.5, "mostly_on": ["O182", "O169", "O194"]}], "bader_electrons_gained_by_the_electrode": -0.37, "bader_charges": {"La299": 2.21, "O149": -1.34, "O232": -1.33, "O158": -1.35, "O161": -1.35, "O179": -1.38, "O182": -1.32}, "their_changes_from_the_clean_stack": {"O149": 0.0, "O232": 0.0, "O158": 0.03, "O161": 0.0, "O179": 0.02, "O182": 0.02}, "spin_on_the_near_atoms_muB": 0.0, "shift_of_the_oxide's_bands_eV_by_distance_from_that_interface": {"4 Å": 0.08, "7 Å": 0.13, "10 Å": 0.15, "13 Å": 0.11, "16 Å": 0.07}}, "LAK": {"oxide_edges_nearest_the_defect_in_the_clean_stack_eV": {"valence": -2.39, "conduction": 1.7}, "those_edges_as_the_layer_of_defects_shifts_them_eV": {"valence": -2.32, "conduction": 1.78}, "peaks_that_it_adds_in_that_gap": [{"eV": -2.11, "state": "filled", "states_on_the_near_atoms": 1.6, "mostly_on": ["O182", "O169", "O194"]}], "bader_electrons_gained_by_the_electrode": -0.42, "bader_charges": {"La299": 2.19, "O149": -1.32, "O232": -1.32, "O158": -1.34, "O161": -1.34, "O179": -1.37, "O182": -1.31}, "their_changes_from_the_clean_stack": {"O149": 0.02, "O232": 0.0, "O158": 0.03, "O161": 0.01, "O179": 0.02, "O182": 0.03}, "spin_on_the_near_atoms_muB": 0.0, "shift_of_the_oxide's_bands_eV_by_distance_from_that_interface": {"4 Å": 0.06, "7 Å": 0.07, "10 Å": 0.08, "13 Å": 0.03, "16 Å": 0.03}}, "r²SCAN": {"oxide_edges_nearest_the_defect_in_the_clean_stack_eV": {"valence": -2.28, "conduction": 1.71}, "those_edges_as_the_layer_of_defects_shifts_them_eV": {"valence": -2.21, "conduction": 1.78}, "peaks_that_it_adds_in_that_gap": [{"eV": -2.01, "state": "filled", "states_on_the_near_atoms": 1.6, "mostly_on": ["O182", "O169", "O194"]}], "bader_electrons_gained_by_the_electrode": -0.39, "bader_charges": {"La299": 2.16, "O149": -1.31, "O232": -1.31, "O158": -1.32, "O161": -1.32, "O179": -1.35, "O182": -1.3}, "their_changes_from_the_clean_stack": {"O149": 0.01, "O232": 0.0, "O158": 0.03, "O161": 0.0, "O179": 0.02, "O182": 0.02}, "spin_on_the_near_atoms_muB": 0.0, "shift_of_the_oxide's_bands_eV_by_distance_from_that_interface": {"4 Å": 0.07, "7 Å": 0.07, "10 Å": 0.08, "13 Å": 0.02, "16 Å": 0.03}}}, "run_times": ["search of the defect's forms with the learned potential PET-MAD (298 atoms): 388 s on 16 vCPUs (AMD EPYC).", "relaxation with r²SCAN (298 atoms): 122 s on 16 vCPUs (AMD EPYC).", "single point with r²SCAN, 4 runs (298 atoms): 236 to 1,121 s each on 32 vCPUs (AMD EPYC, AMD EPYC 9755, Intel Xeon).", "relaxation with r²SCAN, 5 runs (298 atoms): 892 to 1,426 s each on 32 vCPUs (AMD EPYC 9755).", "relaxations with a learned potential, and not DFT (298 atoms): 16 s on one shared H100.", "relaxation with r²SCAN (298 atoms): 20 s on one H100.", "single point with HSE06, 2 runs (298 atoms): 178 s each on one H200.", "relaxation with HSE06 (298 atoms): 37 s on one H200.", "relaxation with HSE06, 2 runs (298 atoms): 41 to 72 s each on one H100.", "single point with HSE06 (298 atoms): 192 s on one H100.", "single point with LAK, 2 runs (298 atoms): 547 to 1,702 s each on 32 vCPUs (AMD EPYC, AMD EPYC 9755)."]}